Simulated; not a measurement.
{"formula": "TaNiP", "space_group": "Pnma", "property": "plasma frequency and Fermi velocity", "method": {"name": "r²SCAN", "program": "The DFT code and BoltzTraP2 26.3.1", "known_error": "In our tests on 28 metals, its plasma frequencies missed the measured ones by 13% in the median and were mostly too high, most of all in the magnets Fe and FeSn, at 1.7 and 2.6 times the measured."}, "notes": ["BoltzTraP2 interpolated the bands from 1512 irreducible k-points. The sums over the Fermi surface are at 300 K, without spin–orbit coupling. The plasma frequency is Drude's, unscreened. All electrons are taken to have one mean free path λ, which isn't calculated. Correlations that make electrons heavier are left out."], "caution": "Some of these results are doubtful; see the notes after them.", "values": {"plasma_frequency_eV": 2.25, "rms_fermi_velocity_1e5_m_per_s": 4.43, "resistivity_times_mean_free_path_1e-16_ohm_m2": 44.6, "lowest_plasma_frequency_eV": 2.16, "highest_plasma_frequency_eV": 2.32, "resistivity_times_mean_free_path_along_best_axis_1e-16_ohm_m2": 43.2, "resistivity_times_mean_free_path_along_worst_axis_1e-16_ohm_m2": 45.9}, "structure": {"cell": {"a": 6.086, "b": 3.559, "c": 7.059}, "sites": [["Ta", "4c", 0.021, 0.25, 0.1656], ["Ni", "4c", 0.1512, 0.25, 0.5698], ["P", "4c", 0.2841, 0.25, 0.8777]], "relaxed_in": "r²SCAN", "starting_structure": "a calculated one from the Materials Project"}, "ground_state": {"method": "r²SCAN", "program": "dft", "energy_above_hull_meV_per_atom": 0, "magnetic_order": "none"}, "notes_on_the_results": {"notes": ["The plasma frequency is 2.32 eV along a, 2.28 along c and 2.16 along b, with a root mean square of 2.25.", "The resistivity times λ is 43.2 × 10⁻¹⁶ Ω m² along c, 44.9 along a and 45.9 along b, with a harmonic mean of 44.6.", "These figures aren't quite converged: between the two densest k-meshes that were used, the lowest, the middle and the highest plasma frequency differ by 0.07, 0.14 and 0.12 eV, and their root mean square by 5%.", "A check of the slopes at some points suggests that the interpolation makes the plasma frequency about 4% too low."]}, "run_times": {"this_property": ["r²SCAN single point with band energies, 8 runs (12 atoms, 320 k-points): from 7 s (bands at 96 k-points) to 47 s (bands at 756 k-points) on 16 vCPUs, summing to 3.2 min.", "BoltzTraP2, band interpolation and Boltzmann transport, 4 runs (12 atoms, 6 bands): from 3 s (96 irreducible k-points) to 11 s (1,512 irreducible k-points) on 4 vCPUs (AMD EPYC), summing to 21 s.", "Together these used 53 vCPU-minutes."]}}